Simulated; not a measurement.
{"material": "amorphous Ge₆Se₇₄Te₂₀", "nominal_atomic_percent": {"Ge": 6.0, "Se": 74.0, "Te": 20.0}, "how_its_cells_were_made": "A learned potential (a NEP) cooled 6 melts of about 100 atoms (starting temperature 1200 K) at 0.7 K/ps, under 0.3 GPa, and another, PET-MAD, annealed them. VASP, in r²SCAN+rVV10 without spin, then relaxed each glass's atoms and volume at 0 K. The melts were cooled under a load, which was chosen to bring six trial glasses near their measured densities. So fast a quench leaves more disorder than a real glass has, and the composition may really crystallise or unmix.", "cell": "Number 2 of 6. One cell's values scatter about the glass's.", "atoms_in_the_cell": {"Ge": 6, "Se": 74, "Te": 20}, "structure": {"method": "A learned potential's quench, last relaxed in r²SCAN+rVV10 by our DFT code.", "cubic_cell_side_angstrom": 14.667, "positions_angstrom": {"Ge": [[6.51, 12.69, 13.57], [8.86, 13.18, 4.0], [8.74, 0.58, 12.22], [0.11, 0.25, 5.52], [6.41, 1.11, 4.25], [7.39, 14.6, 7.24]], "Se": [[10.19, 11.41, 9.75], [7.64, 0.0, 2.55], [12.36, 0.6, 14.58], [3.01, 5.34, 6.28], [5.61, 3.1, 1.36], [13.55, 1.46, 3.91], [1.68, 9.0, 8.88], [12.07, 11.47, 14.61], [13.5, 5.84, 8.9], [13.92, 7.76, 3.52], [5.63, 7.72, 1.06], [11.06, 10.59, 6.19], [6.78, 5.12, 10.35], [3.75, 4.19, 0.54], [9.52, 9.78, 13.44], [0.07, 1.36, 7.66], [3.04, 3.8, 9.33], [13.98, 5.57, 2.64], [8.87, 5.29, 7.55], [8.78, 12.99, 12.91], [4.5, 2.04, 3.17], [10.74, 0.42, 9.1], [3.88, 11.86, 3.18], [10.9, 1.15, 11.35], [7.18, 7.71, 4.17], [1.85, 0.31, 8.75], [9.49, 7.12, 4.4], [3.83, 6.7, 2.28], [13.41, 5.26, 12.86], [11.85, 13.07, 9.15], [11.09, 13.19, 3.17], [1.43, 4.63, 2.99], [10.41, 6.58, 11.48], [5.23, 4.59, 5.67], [4.59, 7.71, 13.64], [7.69, 9.33, 9.5], [3.96, 11.88, 8.2], [7.86, 11.08, 3.97], [14.49, 3.19, 13.26], [6.25, 11.0, 0.54], [6.24, 6.68, 6.09], [1.05, 7.88, 6.92], [13.74, 2.4, 0.65], [1.76, 11.22, 8.0], [9.4, 13.89, 6.21], [7.89, 2.69, 5.29], [10.35, 4.08, 8.96], [5.52, 14.25, 5.8], [3.8, 8.24, 4.15], [13.83, 12.83, 6.17], [2.44, 10.06, 3.67], [1.51, 3.9, 5.26], [11.69, 9.67, 9.24], [3.71, 1.76, 8.45], [10.29, 0.78, 0.91], [1.58, 0.13, 13.75], [8.71, 1.99, 14.19], [14.24, 11.6, 4.22], [5.07, 10.44, 6.62], [8.69, 4.13, 2.14], [7.39, 2.28, 7.6], [5.42, 0.04, 14.43], [14.3, 11.61, 13.96], [2.19, 6.47, 11.45], [5.52, 11.78, 11.65], [13.41, 7.48, 7.19], [11.03, 4.38, 2.51], [11.45, 1.78, 4.98], [11.28, 4.11, 4.81], [5.5, 8.87, 10.16], [14.21, 9.14, 1.65], [2.26, 14.66, 4.61], [6.9, 13.5, 9.27], [12.46, 3.94, 8.0]], "Te": [[14.49, 11.05, 11.45], [2.95, 11.14, 11.9], [9.88, 4.28, 12.77], [2.83, 9.59, 14.16], [11.77, 8.95, 0.42], [7.42, 10.92, 7.38], [3.17, 3.99, 12.02], [8.49, 5.76, 0.14], [3.78, 0.58, 12.57], [5.8, 4.7, 12.72], [6.76, 1.13, 10.63], [8.37, 7.85, 12.3], [0.63, 6.91, 13.42], [5.01, 6.56, 9.23], [9.92, 7.58, 6.84], [8.53, 10.39, 1.47], [11.76, 10.75, 3.89], [12.82, 8.82, 11.37], [1.72, 0.42, 2.03], [2.66, 12.68, 1.07]]}}, "density": {"method": "The volume that VASP's r²SCAN+rVV10 gave after the learned potential's quench.", "known_error": "It was about 4% under the measured density in 32 chalcogenide glasses and films.", "g_per_cm3": 4.65}, "thermal_conductivity": {"method": "Calculated by the harmonic theory of Allen and Feldman, in r²SCAN+rVV10 without spin, by our plane-wave PAW DFT code. That relaxed the cell's atoms again at its volume, to 0.003 eV/Å, and found its force constants by perturbation theory, at 300 eV and Γ. They were interpolated to 4×4×4 wavevectors. The long-ranged forces of the Born charges are left out in this cell, where the filled and empty levels at that k-point, which may be a defect's, lie within 0.5 eV, and the levels there are smeared by 0.05 eV. A mode's diffusivity sums its couplings to the others by the heat flux, and we gave that sum's delta function a Gaussian's standard deviation of 0.31 meV, which is four spacings of the lower half of the modes. The modes have Bose–Einstein statistics, and the structure is frozen at every temperature. Anharmonicity, the long free paths of sound waves, any electrons' heat and a film's interfaces are left out.", "known_error": "It usually reads low, and it failed its check on changes. For about 35 chalcogenide glasses and films at room temperature, it gave a median of about 0.75 of the measured value, and 0.6 to 1.15 for eight in ten. Most bulk selenides read about 0.7, as did Ge₂Sb₂Te₅, the best-measured film, while one laboratory's films and two Te-rich glasses mostly read high. It followed the changes among bulk Ge–Ga–Se glasses, but among like tellurides it did worse than assuming none. Other temperatures are unchecked, and many such glasses soften or crystallise below 600 K.", "cautions": ["Some of these results are doubtful; see the notes after them."], "at_300_k_w_per_m_k": 0.145, "along_x_y_and_z_at_300_k_w_per_m_k": [0.154, 0.142, 0.138], "by_temperature_w_per_m_k": {"100 K": 0.137, "150 K": 0.141, "200 K": 0.143, "250 K": 0.144, "300 K": 0.145, "400 K": 0.145, "500 K": 0.146, "600 K": 0.146}, "notes_on_the_results": {"cautions": ["In this cell, some interpolated modes away from Γ are imaginary, and are left out."]}}, "run_times": ["r²SCAN+rVV10 relaxation, perturbation theory and Allen–Feldman sums in our DFT code (100 atoms): 1,028 s on 16 vCPUs (AMD EPYC)."]}